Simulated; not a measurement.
{"formula": "GaAlAs2", "space_group": "R3m", "property": "point defect", "of": {"defect": "Si on Al's site"}, "method": {"name": "DD-RSH-CAM supercell at one k-point, with the atoms held where r²SCAN left them after a search in PBEsol, and corrected for its size", "program": "VASP 6.6.1, with our DFT code for the band gap and the permittivities, and pydefect 0.10.1 for the correction", "known_error": "Seventeen donors' levels were 0.19 eV from measured ones on average, but the six deeper than 0.1 eV were 0.4 off and the worst 1.7."}, "notes": ["Charges from +1 to −3 were calculated, in a supercell of 48 atoms whose images lie 10.6 Å apart. There, at one mean-value k-point, away from Γ, VASP relaxed 17 defect structures with PBEsol, and then, with r²SCAN, the best at each charge that the defect held. A relaxation stops, often at its first step in the second functional, once it is predicted to gain under 4 meV more in the first or 8 meV in the second, and that gain is counted. One that runs out of steps may have up to 50 meV left. The size correction (after Kumagai and Oba) uses a static permittivity of 11.7 to 11.8 by axis.", "Only the nearest neighbours are listed, so longer bonds may be left out.", "A shallow level's depth isn't the hybrid's own, since the model takes its mass and permittivity from the study in r²SCAN.", "The remaining notes are on the crystal's structure and ground state.", "The gap in r²SCAN is typically 20 to 30% too narrow, by our tests."], "values": {"host_band_gap_eV": 1.92, "stable_charges": [1, 0], "transition_levels": [{"charges": "+1/0", "above_valence_band_eV": 1.91, "below_conduction_band_eV": 0.01, "kind": "shallow donor"}]}, "structure": {"cell": {"a": 4.012, "c": 19.652}, "sites": [["Ga", "3a", 0, 0, 0], ["Al", "3a", 0, 0, 0.4995], ["As", "3a", 0, 0, 0.125], ["As", "3a", 0, 0, 0.6247]], "relaxed_in": "r²SCAN", "starting_structure": "a calculated one from the Materials Project"}, "ground_state": {"method": "r²SCAN", "program": "our DFT code", "energy_above_hull_meV_per_atom": 3, "magnetic_order": "none"}, "notes_on_the_results": {"notes": ["VASP then ran DD-RSH-CAM on three of the defect's structures and on the perfect cell, with the atoms held. Those are the states that were stable in r²SCAN or might become so, and the hybrid hasn't tested any other charge. The valence-band top is the perfect cell's highest level, moved by r²SCAN's step from its k-point to the true top, and the gap of 1.9 eV is DD-RSH-CAM's by our DFT code. DD-RSH-CAM's share of exact exchange falls from 100% at short range to 10% at long range, which is the inverse of the crystal's electronic permittivity, and is half way between at 0.4 Å.", "As the Fermi level rises through the gap, the defect's charge goes from +1 to 0. (+1/0) is shallow: no deeper state of its electron was found, and a hydrogen-like model with a calculated band mass of 0.11 free-electron masses binds it by roughly 0.011 eV. No negative state was found to be stable in the gap (though the crossing (+1/−1) lies only 0.15 eV inside the conduction band).", "Counting from the valence-band top, the study from r²SCAN's energies, in HSE06's gap of 1.7 eV, has (+1/0) shallow, about 0.011 eV from the conduction-band bottom by a hydrogen-like model.", "At a charge of +1, it has 4 As at 2.40 Å, where Al had 4 As at 2.45 Å."]}, "run_times": {"this_property": ["Our DFT code, r²SCAN DFPT permittivity and Born charges with their ground state (4 atoms, 256 k-points, 864-point k-mesh for the density and further k-points of its own for the field's response): 1.7 min on 4 vCPUs (Intel Xeon Platinum 8259CL).", "Our DFT code, RPA@r²SCAN dielectric matrix at one q-point with its ground state (4 atoms, 4 k-points, 820 empty bands, 150 eV screening cutoff): 8 s on 4 vCPUs (AMD EPYC).", "Our DFT code, DD-RSH-CAM single point (4 atoms, 196 k-points): 24 s on 16 vCPUs (AMD EPYC).", "Our DFT code, DD-RSH-CAM's screened stand-in single point with band energies (4 atoms, 196 k-points, bands at 1 k-point): 35 s on 16 vCPUs (AMD EPYC).", "Our DFT code, r²SCAN single point (4 atoms, 108 k-points): 4 s on 4 vCPUs (AMD EPYC).", "Our DFT code, HSE06 single point with band energies (4 atoms, 196 k-points, bands at 1 k-point): 27 s on 16 vCPUs (AMD EPYC).", "Our DFT code, r²SCAN single point with band energies (4 atoms, 196 k-points, bands at 4 k-points): 8 s on 4 vCPUs (AMD EPYC).", "Our DFT code, r²SCAN DFPT Γ-point phonons, permittivity and Born charges with their ground state (4 atoms, 256 k-points, 864-point k-mesh for the density and further k-points of its own for the field's response): 47 s on 4 vCPUs (AMD EPYC 9R45).", "pydefect, finite-size charge corrections, 20 runs: 1 to 3 s each on 4 vCPUs, summing to 43 s.", "Its runs, timed or not, include those on the perfect crystal, and the semilocal search for the defect's structures."]}}